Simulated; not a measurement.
{"formula": "C18H30Br2N6O8", "space_group": "P-1", "property": "electric field gradients and quadrupole couplings", "method": {"name": "r²SCAN+rVV10", "program": "dft", "known_error": "In our tests on 74 crystals, 83 quadrupole couplings of various elements lay typically 10% from the measured ones, and within 25% four times in five, though small ones can be far off."}, "notes": ["The gradients are for atoms at rest. Vzz is the tensor's principal value of largest size. A coupling is the size of eQVzz/h, for the isotope's tabulated quadrupole moment Q (Stone, IAEA, INDC(NDS)-0833, 2021). A site's number counts its element's sites in the structure's order.", "Our tests had no ²H, and no ¹⁴N in a molecule. Where water or a CH₃, NH₃ or NH₄ group turns, a measured coupling is an average, and can be far smaller.", "The remaining notes are on the crystal's structure and ground state.", "In a crystal of molecules, the gap in r²SCAN+rVV10 was typically 35 to 45% narrower than by G₀W₀ in our tests."], "caution": "Some of these results are doubtful; see the notes after them.", "values": {"sites": {"C1": {"Vzz_1e21_V_per_m2": -3.66, "asymmetry": 0.61}, "C2": {"Vzz_1e21_V_per_m2": 3.83, "asymmetry": 0.46}, "C3": {"Vzz_1e21_V_per_m2": 3.42, "asymmetry": 0.28}, "C4": {"Vzz_1e21_V_per_m2": 1.13, "asymmetry": 0.43}, "C5": {"Vzz_1e21_V_per_m2": 3.33, "asymmetry": 0.84}, "C6": {"Vzz_1e21_V_per_m2": -3.53, "asymmetry": 0.58}, "C7": {"Vzz_1e21_V_per_m2": 3.61, "asymmetry": 0.31}, "C8": {"Vzz_1e21_V_per_m2": 3.3, "asymmetry": 0.29}, "C9": {"Vzz_1e21_V_per_m2": 2.4, "asymmetry": 0.73}, "H1": {"Vzz_1e21_V_per_m2": 2.86, "asymmetry": 0.03, "isotope": "2H", "quadrupole_coupling_size_MHz": 0.198, "highest_NQR_line_MHz": 0.15}, "H2": {"Vzz_1e21_V_per_m2": 2.72, "asymmetry": 0.01, "isotope": "2H", "quadrupole_coupling_size_MHz": 0.188, "highest_NQR_line_MHz": 0.141}, "H3": {"Vzz_1e21_V_per_m2": 2.62, "asymmetry": 0.09, "isotope": "2H", "quadrupole_coupling_size_MHz": 0.181, "highest_NQR_line_MHz": 0.14}, "H4": {"Vzz_1e21_V_per_m2": 2.84, "asymmetry": 0.04, "isotope": "2H", "quadrupole_coupling_size_MHz": 0.196, "highest_NQR_line_MHz": 0.149}, "H5": {"Vzz_1e21_V_per_m2": 2.58, "asymmetry": 0.09, "isotope": "2H", "quadrupole_coupling_size_MHz": 0.178, "highest_NQR_line_MHz": 0.137}, "H6": {"Vzz_1e21_V_per_m2": 3.57, "asymmetry": 0.11, "isotope": "2H", "quadrupole_coupling_size_MHz": 0.246, "highest_NQR_line_MHz": 0.192}, "H7": {"Vzz_1e21_V_per_m2": 2.72, "asymmetry": 0.05, "isotope": "2H", "quadrupole_coupling_size_MHz": 0.188, "highest_NQR_line_MHz": 0.143}, "H8": {"Vzz_1e21_V_per_m2": 2.64, "asymmetry": 0.09, "isotope": "2H", "quadrupole_coupling_size_MHz": 0.182, "highest_NQR_line_MHz": 0.141}, "H9": {"Vzz_1e21_V_per_m2": 2.6, "asymmetry": 0.1, "isotope": "2H", "quadrupole_coupling_size_MHz": 0.18, "highest_NQR_line_MHz": 0.14}, "H10": {"Vzz_1e21_V_per_m2": 3.59, "asymmetry": 0.14, "isotope": "2H", "quadrupole_coupling_size_MHz": 0.248, "highest_NQR_line_MHz": 0.195}, "H11": {"Vzz_1e21_V_per_m2": 3.77, "asymmetry": 0.13, "isotope": "2H", "quadrupole_coupling_size_MHz": 0.261, "highest_NQR_line_MHz": 0.204}, "H12": {"Vzz_1e21_V_per_m2": 3.71, "asymmetry": 0.13, "isotope": "2H", "quadrupole_coupling_size_MHz": 0.256, "highest_NQR_line_MHz": 0.201}, "H13": {"Vzz_1e21_V_per_m2": 2.71, "asymmetry": 0.25, "isotope": "2H", "quadrupole_coupling_size_MHz": 0.187, "highest_NQR_line_MHz": 0.152}, "H14": {"Vzz_1e21_V_per_m2": 3.19, "asymmetry": 0.2, "isotope": "2H", "quadrupole_coupling_size_MHz": 0.221, "highest_NQR_line_MHz": 0.176}, "H15": {"Vzz_1e21_V_per_m2": 2.72, "asymmetry": 0.09, "isotope": "2H", "quadrupole_coupling_size_MHz": 0.188, "highest_NQR_line_MHz": 0.145}, "O1": {"Vzz_1e21_V_per_m2": -13.8, "asymmetry": 0.36, "isotope": "17O", "quadrupole_coupling_size_MHz": 8.56, "highest_NQR_line_MHz": 2.51}, "O2": {"Vzz_1e21_V_per_m2": -14.0, "asymmetry": 0.76, "isotope": "17O", "quadrupole_coupling_size_MHz": 8.66, "highest_NQR_line_MHz": 2.39}, "O3": {"Vzz_1e21_V_per_m2": -13.8, "asymmetry": 0.42, "isotope": "17O", "quadrupole_coupling_size_MHz": 8.55, "highest_NQR_line_MHz": 2.48}, "O4": {"Vzz_1e21_V_per_m2": -14.5, "asymmetry": 0.76, "isotope": "17O", "quadrupole_coupling_size_MHz": 9.0, "highest_NQR_line_MHz": 2.48}, "N1": {"Vzz_1e21_V_per_m2": -2.35, "asymmetry": 0.31, "isotope": "14N", "quadrupole_coupling_size_MHz": 1.16, "highest_NQR_line_MHz": 0.961}, "N2": {"Vzz_1e21_V_per_m2": -9.66, "asymmetry": 0.85, "isotope": "14N", "quadrupole_coupling_size_MHz": 4.78, "highest_NQR_line_MHz": 4.6}, "N3": {"Vzz_1e21_V_per_m2": -8.91, "asymmetry": 0.92, "isotope": "14N", "quadrupole_coupling_size_MHz": 4.4, "highest_NQR_line_MHz": 4.31}, "Br": {"Vzz_1e21_V_per_m2": -4.31, "asymmetry": 0.59, "Vzz_axis": "at 72° to the line to its nearest atom, an H", "isotope": "79Br", "quadrupole_coupling_size_MHz": 32.2, "highest_NQR_line_MHz": 17.0}}}, "structure": {"cell": {"a": 5.724, "b": 9.152, "c": 11.604, "alpha": 107.74, "beta": 92.79, "gamma": 98.63}, "sites": [["C", "2i", 0.0239, 0.0396, 0.2457], ["C", "2i", 0.0662, 0.0747, 0.047], ["C", "2i", 0.0794, 0.9347, 0.6471], ["C", "2i", 0.1007, 0.3769, 0.7703], ["C", "2i", 0.1897, 0.3659, 0.6497], ["C", "2i", 0.2154, 0.8084, 0.8192], ["C", "2i", 0.2563, 0.8432, 0.6247], ["C", "2i", 0.3234, 0.7793, 0.7132], ["C", "2i", 0.3612, 0.8205, 0.5068], ["H", "2i", 0.0183, 0.9864, 0.5817], ["H", "2i", 0.0817, 0.6863, 0.2462], ["H", "2i", 0.0607, 0.1751, 0.0159], ["H", "2i", 0.0959, 0.4982, 0.8202], ["H", "2i", 0.1624, 0.9694, 0.2238], ["H", "2i", 0.1368, 0.4606, 0.3841], ["H", "2i", 0.2063, 0.3282, 0.8251], ["H", "2i", 0.2507, 0.0646, 0.0656], ["H", "2i", 0.2613, 0.7642, 0.8925], ["H", "2i", 0.2772, 0.4216, 0.269], ["H", "2i", 0.3386, 0.5329, 0.1105], ["H", "2i", 0.3999, 0.3687, 0.0527], ["H", "2i", 0.3931, 0.3185, 0.4569], ["H", "2i", 0.4459, 0.2352, 0.6784], ["H", "2i", 0.4565, 0.7052, 0.7006], ["O", "2i", 0.1085, 0.426, 0.5783], ["O", "2i", 0.258, 0.4022, 0.3464], ["O", "2i", 0.2886, 0.8763, 0.4303], ["O", "2i", 0.3162, 0.4282, 0.1174], ["N", "2i", 0.0452, 0.8974, 0.8384], ["N", "2i", 0.3645, 0.2807, 0.6205], ["N", "2i", 0.4597, 0.2614, 0.5118], ["Br", "2i", 0.436, 0.7913, 0.1058]], "relaxed_in": "r²SCAN+rVV10", "starting_structure": "a measured one from the Crystallography Open Database"}, "ground_state": {"method": "r²SCAN+rVV10", "program": "dft", "energy_above_hull_meV_per_atom": 189, "magnetic_order": "none"}, "notes_on_the_results": {"notes": ["By Löwdin's projections, Br's p orbital along the axis of Vzz holds 1.93 electrons, and the two across it 1.88 each on average. These counts move charge from anions to cations, so they compare only between sites with like neighbours, and to about 0.03 electron. In our tests an imbalance of under 0.2 electron followed the gradient poorly.", "Where the asymmetry is near 1, Vzz's sign and axis say little.", "The remaining notes are on the crystal's structure and ground state.", "Its volume ends 7% smaller than in the measured structure from which it began. The calculation leaves out thermal and zero-point expansion."]}, "run_times": {"this_property": ["r²SCAN+rVV10 single point with electric field gradients (64 atoms, 72 k-points): 35 s on 16 vCPUs (Intel Xeon).", "r²SCAN+rVV10 single point (64 atoms, 72 k-points): 35 s on 16 vCPUs (AMD EPYC).", "Together these used 19 vCPU-minutes."]}}